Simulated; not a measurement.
{"material": "amorphous SiO₂/largely crystalline HfO₂ with an oxide layer of 75% Ga and 25% Sm", "family": "dipole layers between amorphous silica and largely crystalline hafnia", "design": {"dopant": "Ga", "codopant": "Sm", "share": 25}, "added_cations_1e14_per_cm2": {"Ga": 5.44, "Sm": 1.81}, "method": "Learned potentials made this structure. NEP89 quenched the two films, and PET-MAD relaxed them, and then, with every mass set to 25 u, melted the middle of the stack at 5000 K, held it at 3200 K for 4.5 ps, cooled it to 1400 K in 9 ps and then to 100 K, and relaxed it. r²SCAN in our DFT code at 500 eV (PAW, Γ point, dipole correction) then relaxed it for up to 12 steps, towards 0.12 eV/Å. Atoms tagged 0 stayed where the potentials put them, and those tagged 2 moved as one body. The undoped stacks' and crystalline oxides' values were calculated beforehand in our DFT code, with the same PAW files. A threshold shift is the vacuum step of a blank, which is the same stack with a layer of HfO₂, less this stack's. The learned potential is poor for open 4f shells, so it melted Y in place of Sm, and only the DFT relaxation tells the two apart. There Sm is trivalent, with its 4f electrons held in the core, so their levels are left out of the gap.", "check_against_measurements": "This method missed its check: for six elements, differences between mean shifts were 0.32 V off, where 0.25 was allowed and predicting no change gives 0.44. That supports a large change's direction, and not its size. The other quantities are unchecked. No measured shift was compared for Ga. No measured shift was compared for Sm.", "limits": "There is no silicon channel, gate metal or fixed charge, and the layer was put at the interface by hand. The potentials have no explicit long-range electrostatics. PET-MAD's energies favour large dipoles more than r²SCAN's do, so it probably exaggerates differences between layers. The slab's free faces can set its gap. The melt's height is fixed by an assumed volume for each oxide, which the added thickness mostly repeats.", "note": "This is one small glass. Its step scatters from glass to glass by 0.6 to 1.2 V, depending on the layer, so only the mean of many is a prediction. A state's shares are as our DFT code divides it among the atoms, and another division would give other shares.", "caution": "Some of these results are doubtful; see the notes after them.", "zero_of_the_shifts": "The blank only adds HfO₂ to HfO₂, which should shift nothing, yet its vacuum step lies 0.26 ± 0.05 V from that of the stack with no layer, for an unknown cause. So the zero of these shifts is unsure by about that much, and those from the blank were mostly more negative than the measured ones. This layer's mean shift is negative from the blank and positive from the stack with no layer, so the calculation doesn't show which way it moves a threshold.", "threshold_shift_of_all_cells_V": {"mean": -0.118, "standard_error": 0.086, "cells": 127, "mean_from_the_stack_with_no_layer": 0.145}, "r2SCAN": {"vacuum_step_hafnia_less_silica_eV": -2.38, "slab_gap_eV": 3.505, "highest_filled_state_shares": {"Si": 0.01, "O": 0.95, "Hf": 0.02, "Ga": 0.01, "Sm": 0.0}, "lowest_empty_state_shares": {"Si": 0.0, "O": 0.4, "Hf": 0.6, "Ga": 0.0, "Sm": 0.0}, "threshold_shift_V": 1.759, "largest_force_left_eV_per_angstrom": 0.062, "dopants": {"Ga": {"effective_coordination_number": 4.41, "oxygen_bond_angstrom": 1.893, "share_of_its_oxygens_on_Si": 0.45, "share_of_its_oxygens_on_Hf": 0.65}, "Sm": {"effective_coordination_number": 6.48, "oxygen_bond_angstrom": 2.409, "share_of_its_oxygens_on_Si": 0.57, "share_of_its_oxygens_on_Hf": 0.64}}, "Si_O_Si_bridges": 39, "oxygens_on_one_Si": 18, "O_O_bonds": 0}, "structure_from_the_learned_potentials": {"cell_angstrom": [10.5, 10.5, 29.0], "elements": "Si O O Si Si O O O O Si O O O Si O Si O Si O O O O Si O Si Si Si Si O O Si O O O Si Si Si Si O O O O Si O O O Si O O O O O O O O Si O O O O O O O O O Si O Si O Si O Si O O O Hf O O Hf O Hf Hf Hf O O Hf Hf O Hf O O O Hf O Hf O O O O O Hf Hf O O Hf O Hf O O O O O O Hf Hf O O Hf O O O O O Hf O Hf O O O Hf O Hf O O O Hf Hf O O Hf O O O O O O Ga O Ga Ga O O O Ga Ga O O Sm O O O Sm O Ga", "tags": "01111010111010101101110001110011001101001000010100111111110111100010000121221121212121122221121111212221221111211112212212112222221221121211212111111111111111111111", "positions_angstrom": [[6.169, 8.598, 8.551], [1.354, 10.152, 11.14], [9.632, 3.202, 9.649], [10.296, 9.932, 10.752], [9.116, 3.438, 13.721], [3.147, 6.063, 6.792], [0.948, 9.072, 13.778], [7.966, 6.501, 6.048], [5.64, 7.932, 9.978], [6.499, 7.329, 11.265], [0.261, 2.603, 18.521], [3.481, 0.656, 8.212], [4.902, 0.231, 12.723], [1.668, 5.991, 7.482], [3.609, 8.482, 13.268], [1.436, 3.488, 6.183], [0.233, 5.412, 10.66], [9.891, 8.9, 13.493], [7.749, 8.847, 8.742], [3.441, 4.849, 16.165], [5.19, 1.115, 10.257], [2.802, 4.914, 10.871], [9.06, 3.06, 6.528], [9.16, 4.525, 7.173], [2.323, 1.757, 8.399], [10.268, 3.896, 10.955], [4.92, 1.613, 11.798], [2.591, 3.303, 10.917], [2.502, 4.258, 5.17], [5.231, 5.897, 5.392], [8.81, 7.861, 9.447], [9.208, 3.764, 12.157], [0.892, 1.212, 8.921], [1.892, 6.64, 8.962], [5.103, 9.24, 13.33], [9.163, 10.142, 17.691], [6.396, 6.218, 6.536], [1.724, 6.105, 10.514], [6.425, 4.864, 7.473], [9.197, 1.808, 7.562], [4.868, 2.852, 15.324], [5.918, 7.503, 7.392], [6.14, 3.351, 6.896], [2.119, 2.193, 6.847], [5.834, 2.175, 7.966], [2.883, 2.892, 9.375], [3.899, 4.96, 5.819], [1.886, 7.232, 11.622], [10.445, 3.09, 5.588], [4.702, 3.563, 6.147], [3.979, 2.761, 17.69], [8.866, 9.709, 14.525], [1.065, 3.027, 11.379], [0.022, 10.214, 18.622], [3.448, 2.328, 11.856], [8.668, 0.746, 15.086], [9.378, 1.866, 14.141], [9.36, 0.624, 10.123], [7.493, 2.953, 6.014], [5.854, 2.789, 12.376], [8.056, 7.285, 10.772], [10.176, 8.644, 9.772], [10.318, 4.222, 14.545], [9.209, 6.753, 8.38], [0.376, 6.528, 6.561], [5.028, 0.92, 8.63], [9.454, 9.5, 12.076], [9.854, 1.72, 9.044], [5.696, 10.062, 8.13], [9.309, 6.097, 6.931], [1.32, 4.409, 7.543], [3.517, 3.23, 16.134], [7.349, 10.19, 22.012], [3.664, 8.228, 18.368], [2.095, 2.454, 23.778], [5.599, 3.826, 22.303], [6.197, 6.394, 19.703], [5.487, 3.877, 20.233], [3.851, 6.409, 23.406], [2.105, 9.112, 20.211], [2.098, 3.824, 22.305], [3.902, 10.09, 19.288], [9.098, 9.076, 22.305], [7.722, 0.034, 18.398], [5.601, 5.264, 23.829], [7.31, 1.161, 20.034], [0.388, 4.601, 19.391], [7.347, 7.664, 21.821], [0.351, 6.411, 23.406], [0.346, 7.663, 21.821], [9.098, 7.706, 23.779], [5.45, 8.898, 20.135], [5.714, 4.583, 13.33], [5.6, 0.014, 23.828], [2.196, 6.428, 17.247], [6.237, 7.672, 17.257], [8.736, 8.64, 17.252], [7.28, 2.625, 18.782], [2.096, 7.704, 23.78], [3.806, 7.288, 15.997], [2.098, 9.075, 22.307], [7.35, 6.411, 23.405], [3.843, 7.663, 21.822], [9.597, 0.702, 16.479], [0.349, 1.162, 23.403], [0.348, 10.189, 22.015], [0.494, 1.246, 19.923], [3.876, 5.711, 18.397], [9.168, 0.967, 20.535], [2.058, 3.727, 20.182], [0.345, 2.412, 21.819], [6.208, 5.822, 15.132], [2.564, 1.11, 19.638], [0.168, 3.055, 16.508], [7.574, 7.806, 18.992], [9.098, 0.014, 23.829], [3.842, 2.412, 21.819], [7.266, 4.602, 19.332], [0.35, 4.94, 22.016], [2.099, 0.013, 23.829], [8.725, 3.313, 16.567], [5.596, 2.456, 23.774], [1.42, 6.323, 19.497], [4.337, 7.019, 19.812], [2.101, 5.263, 23.83], [3.849, 1.162, 23.404], [9.096, 2.456, 23.774], [3.849, 4.939, 22.015], [5.596, 7.705, 23.777], [9.099, 3.826, 22.303], [8.615, 6.162, 18.869], [7.349, 1.162, 23.402], [3.848, 10.188, 22.015], [3.952, 5.378, 13.503], [5.202, 1.133, 19.747], [5.598, 9.076, 22.304], [3.858, 2.78, 19.659], [7.344, 2.415, 21.818], [9.119, 4.041, 20.217], [0.506, 8.169, 19.445], [9.1, 5.264, 23.829], [9.089, 8.614, 20.114], [7.35, 4.941, 22.013], [5.598, 9.074, 14.879], [6.443, 4.662, 17.424], [7.152, 0.91, 15.436], [10.291, 6.105, 14.84], [0.938, 7.895, 17.559], [4.804, 8.759, 16.626], [2.02, 8.914, 12.29], [8.851, 6.144, 15.978], [4.641, 10.419, 17.393], [6.194, 5.876, 11.899], [5.065, 5.776, 16.706], [7.691, 4.717, 15.972], [7.664, 3.999, 14.171], [2.05, 2.606, 15.869], [7.584, 7.837, 15.372], [1.528, 6.513, 15.152], [9.385, 7.376, 13.786], [0.776, 4.82, 17.376], [6.026, 1.801, 16.975], [6.241, 8.408, 12.499], [3.155, 6.777, 14.251]]}, "structure_after_r2SCAN": {"cell_angstrom": [10.5, 10.5, 29.0], "elements": "Si O O Si Si O O O O Si O O O Si O Si O Si O O O O Si O Si Si Si Si O O Si O O O Si Si Si Si O O O O Si O O O Si O O O O O O O O Si O O O O O O O O O Si O Si O Si O Si O O O Hf O O Hf O Hf Hf Hf O O Hf Hf O Hf O O O Hf O Hf O O O O O Hf Hf O O Hf O Hf O O O O O O Hf Hf O O Hf O O O O O Hf O Hf O O O Hf O Hf O O O Hf Hf O O Hf O O O O O O Ga O Ga Ga O O O Ga Ga O O Sm O O O Sm O Ga", "tags": "01111010111010101101110001110011001101001000010100111111110111100010000121221121212121122221121111212221221111211112212212112222221221121211212111111111111111111111", "positions_angstrom": [[6.169, 8.598, 8.551], [1.387, 10.198, 11.027], [9.636, 3.207, 9.64], [10.32, 9.968, 10.682], [9.064, 3.698, 13.658], [3.147, 6.063, 6.792], [1.062, 9.252, 13.704], [7.966, 6.501, 6.048], [5.648, 7.992, 10.007], [6.52, 7.422, 11.295], [0.214, 2.975, 18.453], [3.481, 0.656, 8.212], [4.928, 0.374, 12.679], [1.668, 5.991, 7.482], [3.66, 8.583, 13.139], [1.436, 3.488, 6.183], [0.222, 5.468, 10.618], [10.002, 9.112, 13.457], [7.749, 8.847, 8.742], [3.398, 5.188, 16.126], [5.184, 1.18, 10.241], [2.787, 4.951, 10.866], [9.06, 3.06, 6.528], [9.16, 4.525, 7.173], [2.323, 1.757, 8.399], [10.248, 3.959, 10.917], [4.924, 1.739, 11.753], [2.554, 3.349, 10.91], [2.502, 4.258, 5.17], [5.231, 5.897, 5.392], [8.814, 7.867, 9.443], [9.149, 3.943, 12.092], [0.892, 1.212, 8.921], [1.892, 6.64, 8.962], [5.109, 9.391, 13.264], [9.148, 10.517, 17.631], [6.396, 6.218, 6.536], [1.717, 6.141, 10.509], [6.425, 4.864, 7.473], [9.197, 1.808, 7.562], [4.825, 3.246, 15.175], [5.918, 7.503, 7.392], [6.14, 3.351, 6.896], [2.119, 2.193, 6.847], [5.834, 2.175, 7.966], [2.848, 2.906, 9.38], [3.899, 4.96, 5.819], [1.867, 7.281, 11.614], [10.445, 3.09, 5.588], [4.702, 3.563, 6.147], [3.97, 3.098, 17.574], [9.044, 9.979, 14.491], [1.03, 3.093, 11.398], [-0.0, 10.604, 18.566], [3.433, 2.401, 11.856], [8.728, 0.999, 14.996], [9.409, 2.149, 14.082], [9.329, 0.619, 10.079], [7.493, 2.953, 6.014], [5.841, 2.935, 12.31], [8.072, 7.336, 10.797], [10.184, 8.651, 9.755], [10.254, 4.503, 14.484], [9.209, 6.753, 8.38], [0.376, 6.528, 6.561], [5.028, 0.92, 8.63], [9.504, 9.641, 12.043], [9.854, 1.72, 9.044], [5.696, 10.062, 8.13], [9.309, 6.097, 6.931], [1.32, 4.409, 7.543], [3.476, 3.575, 16.037], [7.326, 10.604, 21.921], [3.64, 8.622, 18.284], [2.072, 2.869, 23.687], [5.576, 4.24, 22.211], [6.152, 6.786, 19.662], [5.444, 4.28, 20.149], [3.828, 6.824, 23.314], [2.081, 9.497, 20.12], [2.076, 4.239, 22.214], [3.889, 10.499, 19.177], [9.075, 9.49, 22.214], [7.712, 0.474, 18.296], [5.579, 5.679, 23.738], [7.3, 1.544, 19.971], [0.347, 4.974, 19.29], [7.325, 8.078, 21.73], [0.328, 6.826, 23.314], [0.323, 8.078, 21.73], [9.076, 8.12, 23.687], [5.429, 9.304, 20.047], [5.607, 4.686, 13.342], [5.578, 0.429, 23.737], [2.134, 6.777, 17.172], [6.189, 8.014, 17.22], [8.713, 9.014, 17.224], [7.304, 3.035, 18.782], [2.073, 8.119, 23.689], [3.761, 7.6, 15.935], [2.075, 9.49, 22.215], [7.328, 6.825, 23.313], [3.821, 8.078, 21.731], [9.615, 1.056, 16.416], [0.326, 1.576, 23.312], [0.326, 10.603, 21.924], [0.477, 1.629, 19.85], [3.841, 6.085, 18.342], [9.153, 1.338, 20.493], [2.04, 4.13, 20.087], [0.322, 2.827, 21.728], [6.144, 6.085, 15.072], [2.545, 1.504, 19.554], [0.1, 3.369, 16.42], [7.528, 8.189, 18.934], [9.076, 0.428, 23.737], [3.82, 2.827, 21.728], [7.232, 5.008, 19.271], [0.328, 5.354, 21.924], [2.077, 0.428, 23.738], [8.63, 3.583, 16.502], [5.573, 2.87, 23.683], [1.36, 6.702, 19.385], [4.297, 7.417, 19.727], [2.079, 5.677, 23.739], [3.826, 1.576, 23.312], [9.073, 2.87, 23.683], [3.826, 5.354, 21.924], [5.574, 8.12, 23.685], [9.076, 4.241, 22.212], [8.569, 6.555, 18.794], [7.327, 1.577, 23.31], [3.825, 10.603, 21.924], [3.857, 5.516, 13.463], [5.185, 1.536, 19.649], [5.576, 9.491, 22.213], [3.833, 3.185, 19.543], [7.322, 2.83, 21.727], [9.1, 4.454, 20.147], [0.476, 8.563, 19.344], [9.077, 5.679, 23.737], [9.056, 9.018, 20.034], [7.327, 5.356, 21.922], [5.522, 9.339, 14.832], [6.4, 4.996, 17.381], [7.195, 1.084, 15.298], [10.266, 6.365, 14.808], [0.936, 8.302, 17.464], [4.744, 9.088, 16.568], [2.07, 8.99, 12.181], [8.82, 6.425, 15.938], [4.651, 10.778, 17.301], [6.153, 6.003, 11.947], [5.025, 6.118, 16.652], [7.634, 5.035, 15.898], [7.607, 4.221, 14.13], [1.998, 2.959, 15.805], [7.556, 8.175, 15.246], [1.5, 6.768, 15.113], [9.428, 7.616, 13.732], [0.697, 5.168, 17.28], [6.129, 2.18, 16.866], [6.314, 8.541, 12.532], [3.138, 6.95, 14.208]]}, "notes_on_the_results": {"known_limit": "Where our DFT code holds a lanthanide's 4f shell in the core, it uses pslibrary's PAW files with an added f projector. That projector was set by agreement with VASP, so a repeat in VASP isn't wholly independent. "}, "run_times": ["melt and quench of 2 cells with the learned potential PET-MAD, 64 runs (164 atoms): 2,119 to 5,181 s each on 4 vCPUs (AMD EPYC, Intel Xeon).", "r²SCAN relaxation in our DFT code, 128 runs (164 atoms): 123 to 855 s each on 16 vCPUs (AMD EPYC, Intel Xeon).", "HSE06 single point in our DFT code, 4 runs (164 atoms): 440 to 937 s each on 16 vCPUs (AMD EPYC, Intel Xeon)."]}